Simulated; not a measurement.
{"formula": "La9Ru2Ir4", "space_group": "P-3c1", "property": "Bader charges", "method": {"name": "r²SCAN, with Bader's analysis of the density", "program": "our DFT code", "known_error": "In our tests on over 100 crystals, our DFT code's and VASP's mean charges of an element differed by 0.01 e in the median, and by about 0.3 e at most, in perchlorates, where our DFT code's match a calculation with all the electrons."}, "notes": ["Sites are numbered by element in the order of the structure's list, and are given only where an element's atoms differ by 0.05 e or more.", "A Bader charge is not an oxidation state: in a salt it's usually smaller, and in an alloy it also counts how the atoms share the space.", "Our own script averages the atoms' charges, and gives any maximum of the density on a bond between two like atoms of a non-metal or metalloid to those atoms.", "Electrons between the atoms, as in an electride, count as an atom's unless the density has a maximum there.", "The values leave out spin–orbit coupling."], "structure": {"cell": {"a": 7.243, "c": 19.478}, "sites": [["La", "6f", 0.3261, 0, 0.25], ["La", "12g", -0.0016, 0.3324, 0.5842], ["Ru", "4c", 0, 0, 0.1697], ["Ir", "4d", "1/3", "2/3", 0.334], ["Ir", "4d", "1/3", "2/3", 0.4995]], "relaxed_in": "r²SCAN", "starting_structure": "a calculated one from the Alexandria database"}, "values": {"mean_charges_e": {"La": 1.2, "Ru": -1.7, "Ir": -1.86}, "charges_of_unlike_sites_e": {"La1": 1.16, "La2": 1.23}, "mean_basin_volumes_Å3": {"La": 27.0, "Ru": 32.0, "Ir": 33.8}}, "ground_state": {"method": "r²SCAN", "program": "our DFT code", "energy_above_hull_meV_per_atom": 36, "magnetic_order": "none"}, "run_times": {"this_property": ["Our DFT code, r²SCAN single point with Bader charges (30 atoms, 144 k-points): 45 s on 16 vCPUs (Intel Xeon)."]}}